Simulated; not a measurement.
{"formula": "SrHfO3", "space_group": "Pnma", "property": "point defect", "of": {"defect": "interstitial H"}, "method": {"name": "HSE06 supercell at one k-point, with the atoms relaxed from where r²SCAN left them after a search in PBEsol, and corrected for its size, with r²SCAN's changes of energy in a larger supercell of 200 atoms", "program": "VASP 6.6.1, with our DFT code for the band gap and the permittivities, and pydefect 0.10.1 for the correction", "known_error": "Hydrogen's levels were 0.09 eV from measured ones on average in eight semiconductors, though in wide gaps it came out deep where a shallow state is also seen; those tests had no larger supercell and no relaxation in the hybrid."}, "notes": ["Charges from +1 to −1 were calculated, in a supercell of 80 atoms whose images lie 11.5 Å apart. There, at one mean-value k-point, away from Γ, VASP relaxed 22 defect structures with PBEsol, and then, with r²SCAN, the best at each charge that the defect held. A relaxation stops, often at its first step in the second functional, once it is predicted to gain under 4 meV more in the first or 8 meV in the second, and that gain is counted. One that runs out of steps may have up to 50 meV left. The size correction (after Kumagai and Oba) uses a static permittivity of 27 to 31 by axis.", "Only its likeliest places were calculated, so a lower one may have been missed. Only the nearest neighbours are listed, so longer bonds may be left out.", "The remaining notes are on the crystal's structure and ground state.", "The gap in r²SCAN is typically 20 to 30% too narrow, by our tests.", "With spin–orbit coupling a gap in r²SCAN is usually too narrow, so it needn't be nearer the real one than the gap without."], "caution": "Some of these results are doubtful; see the notes after them.", "values": {"host_band_gap_eV": 5.86, "stable_charges": [1, -1], "transition_levels": [{"charges": "+1/-1", "above_valence_band_eV": 4.25, "below_conduction_band_eV": 1.61}]}, "structure": {"cell": {"a": 5.798, "b": 8.164, "c": 5.768}, "sites": [["Sr", "4c", 0.0264, 0.25, 0.4943], ["Hf", "4a", 0, 0, 0], ["O", "4c", 0.4849, 0.25, 0.5694], ["O", "8d", 0.2176, 0.5365, 0.7175]], "relaxed_in": "r²SCAN", "starting_structure": "a calculated one from the Materials Project"}, "ground_state": {"method": "r²SCAN", "program": "our DFT code", "energy_above_hull_meV_per_atom": 0, "magnetic_order": "none"}, "notes_on_the_results": {"notes": ["VASP then relaxed the perfect cell and four of the defect's structures in HSE06, on the same lattice. The perfect cell's atoms hardly moved. The valence-band top is the perfect cell's highest level, moved by r²SCAN's step from its k-point to the true top, and the gap of 5.9 eV is HSE06's by our DFT code. These values leave out spin–orbit coupling, which narrows the ground state's gap by 0.11 eV.", "With r²SCAN, VASP also relaxed the states that are stable or nearly so in a larger supercell, of 200 atoms whose images lie 15.3 Å apart, and corrected them likewise. That changed their energies by +0.02 eV at +1, +0.01 eV at 0 and +0.02 eV at −1. HSE06 wasn't run in that cell, and its energies at those charges are given the same changes.", "As the Fermi level rises through the gap, the defect's charge goes from +1 to −1. (+1/−1) lies 4.25 eV above the valence-band top and 1.61 eV below the conduction-band bottom. It takes more than one electron at once (negative U), and there the charge 0 lies 1.42 eV higher.", "Counting from the valence-band top, the study from r²SCAN's energies, in the same gap, has (+1/−1) at 4.15 eV.", "At a charge of +1, it has 1 O at 0.98 Å. At a charge of −1, it has 2 Hf at 2.13 Å, 3 O at 2.12 to 2.32 Å and 2 Sr at 2.34 to 2.44 Å, and one O atom has moved 0.7 Å away from it.", "The defect's own relaxation in HSE06 gained 0.00 eV at +1, 0.01 eV at 0 and 0.01 eV at −1.", "From H₂ gas at 1000 K and 1 bar, whatever else that would form, H⁺ costs −1.83 eV with the Fermi level at the valence-band top.", "HSE06 often makes so wide a gap too narrow, by a few tenths of an eV or, in the widest, by over 2 eV, so levels may lie further from one edge or both than is given, and one just inside the true gap may be missed."]}, "run_times": {"this_property": ["Our DFT code, r²SCAN single point (20 atoms, 36 k-points): 7 s on 4 vCPUs (AMD EPYC 9R45).", "Our DFT code, HSE06 single point with band energies (20 atoms, 24 k-points, bands at 5 k-points): 2.0 min on 16 vCPUs (AMD EPYC).", "Our DFT code, r²SCAN single point with band energies (20 atoms, 64 k-points, bands at 4 k-points): 17 s on 4 vCPUs (AMD EPYC).", "Our DFT code, r²SCAN DFPT Γ-point phonons, permittivity and Born charges with their ground state (20 atoms, 36 k-points, further k-points of its own for the field's response): 66 s on 16 vCPUs (AMD EPYC).", "pydefect, finite-size charge corrections, 29 runs: 2 to 3 s each on 4 vCPUs (AMD EPYC), summing to 64 s.", "Its runs, timed or not, include those on the perfect crystal, and the semilocal search for the defect's structures."]}}